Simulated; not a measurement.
{"formula": "BaSb2O6", "space_group": "P-31m", "property": "point defect", "of": {"defect": "K on Ba's site"}, "method": {"name": "r²SCAN supercell at one k-point, searched from several starting structures in PBEsol, relaxed in VASP, given its energies by single points in our DFT code, corrected for its size, and set against HSE06's band edges", "program": "VASP 6.6.1 for the supercells' structures, with our DFT code for their energies, our DFT code for the band edges and the permittivity, and pydefect 0.10.1 for the correction", "known_error": "Twenty-four acceptors' levels were 0.26 eV from measured ones on average, and mostly too deep, and localised holes were up to 0.8 eV too deep; formation energies were 0.5 eV off for Schottky and Frenkel pairs, nearly all in halides, and a like calculation of neutral oxygen vacancies was 0.8 eV off. All those tests but the oxygen vacancies' had VASP's energies for the supercells, and not our DFT code's. The cells weren't relaxed again in our DFT code, which would usually change the energies only slightly. A capture's relaxation and emission peak are more sensitive to that."}, "notes": ["Charges from +3 to −1 were calculated, in a supercell of 72 atoms whose images lie 10.6 Å apart. There, at one mean-value k-point, away from Γ, VASP relaxed 15 defect structures with PBEsol, and then, with r²SCAN, the best at each charge that the defect held. A relaxation stops, often at its first step in the second functional, once it is predicted to gain under 4 meV more in the first or 8 meV in the second, and that gain is counted. One that runs out of steps may have up to 50 meV left. The size correction (after Kumagai and Oba) uses a static permittivity of 7.7 to 10.1 by axis.", "The remaining notes are on the crystal's structure and ground state.", "The gap in r²SCAN is typically 20 to 30% too narrow, by our tests."], "caution": "Some of these results are doubtful; see the notes after them.", "values": {"host_band_gap_eV": 4.83, "stable_charges": null, "transition_levels": [{"charges": "0/-1", "above_valence_band_eV": 1.26, "below_conduction_band_eV": 3.57, "kind": "hole localised at the defect"}], "formation_energy_with_fermi_level_at_valence_band_top_eV": {"+1": null, "0": 1.8, "-1": 3.07}, "formation_energy_with_fermi_level_in_mid_gap_eV": 0.65, "growth_for_these_energies": {"favours_the_defect": "most", "chemical_potentials_from_elements_at_0_K_eV": {"K": -3.14, "Ba": -7.1}, "in_equilibrium_with": ["O₂ gas at 1000 K and 1 bar", "solid KSb₅O₁₃ from the Materials Project", "solid KSbO₃ from the Materials Project"]}, "unpaired_electrons": {"0": 1, "-1": 0}, "capture_of_a_carrier": {"charge_before": 0, "captures": "electron", "zero_phonon_line_eV": 3.57, "relaxation_energy_eV": 1.23, "mean_phonon_energy_meV": 55, "huang_rhys_factor": 22.3, "classical_barrier_to_nonradiative_capture_eV": 1.11, "emission_peak_if_radiative_eV": 2.33, "emission_width_at_300_K_eV": 0.69}}, "structure": {"cell": {"a": 5.323, "c": 5.808}, "sites": [["Ba", "1a", 0, 0, 0], ["Sb", "2d", "1/3", "2/3", 0.5], ["O", "6k", 0.3851, 0, 0.6928]], "relaxed_in": "r²SCAN", "starting_structure": "a measured one from the Crystallography Open Database"}, "ground_state": {"method": "r²SCAN", "program": "our DFT code", "energy_above_hull_meV_per_atom": 0, "magnetic_order": "none"}, "notes_on_the_results": {"notes": ["Aligned by the mean electrostatic potential, HSE06's valence-band top lies 0.80 eV below r²SCAN's, and its conduction-band bottom 0.31 eV above r²SCAN's, whose gap is 3.72 eV with the supercell's settings. These values leave out spin–orbit coupling, which hardly changes the ground state's gap. Unless it is said below, a deep level stays put while those edges move, so its depth changes by that edge's shift.", "The formation energies and levels are from single points in our DFT code with r²SCAN, at the same k-point, on the structures that VASP relaxed: the perfect cell's and the defect's at charges of +2, +1, 0 and −1, and also as the trapped hole distorts it. The elements' energies are our DFT code's too, as the chemical potentials are. The structures, the spins, the orbitals that decide which states count and the relaxation that follows a capture are VASP's. So are r²SCAN's own gap and band edges above, and the energy by which the perfect crystal traps a carrier, which therefore compares only roughly with the energies here. Any other structure's energy is VASP's, plus the two codes' difference at the nearest of those charges.", "At the level (0/−1) the hole is localised on a single O (one with 1 K and 2 Sb neighbours). Its energy is taken from the orbital that it empties, in the distorted cell with that orbital filled, since r²SCAN would spread it out, and moves with the valence-band top from r²SCAN to HSE06. It isn't known whether the defect can turn positive, since no starting structure put a second hole into the first one's distortion.", "At a charge of −1, it has 6 O at 2.74 Å, where Ba had 6 O at 2.72 Å. At a charge of 0 the defect has the localised hole. 85% of its orbital is on one O. The O's 2 bonds to Sb, of 1.98 Å, lengthen by 0.14 Å, and its bond to K, of 2.74 Å, lengthens by 0.06 Å. Another bond of 3.06 Å, between two Sb, lengthens by 0.16 Å.", "At a charge of +1 it or the atoms near it can rearrange, but the best such structure that was found didn't come out stable: it has 6 O at 2.62 to 2.78 Å, where Ba had 6 O at 2.72 Å, and one O atom has moved 1.3 Å off its site, and two O have formed a bond of 1.54 Å.", "At a charge of 0 the defect can capture an electron from the conduction-band bottom, which frees 3.57 eV. The atoms then move, by 3.0 amu^½ Å in mass-weighted distance, and give 1.23 eV to phonons, so the emission peaks at 2.33 eV. Of that relaxation, 0.32 eV is the correction for the cell's size, mostly for the ions' polarisation beyond it. The motion and its forces are only those within the cell. By the forces that set off that motion, the phonons' mean energy is 55 meV, and so the Huang–Rhys factor is 22. That makes the band 0.61 eV wide at half its height in the cold, and 0.69 eV at 300 K. The two states' parabolas cross 1.1 eV up, which is the classical barrier to capture without light. Any error in HSE06's gap passes into these energies. Stiff modes rule the phonons' mean energy, so the Huang–Rhys factor is a lower bound. In our tests in GaN, this method's emission peaks were 0.15 to 0.9 eV too low.", "Where this defect's charge is +1, an atom has left its site, or a carrier lies some way off, so the defect has no clear centre. The size correction's point charge is then put at whichever of several places, among the defect's parts, makes the correction largest. One point charge describes so extended a defect only roughly, so that energy and its levels are less sure.", "By this method a hole also traps itself in the perfect crystal, by 1.00 eV, so no more than the rest of its depth binds it to the defect.", "O₂ is taken as no richer than at 1000 K and 1 bar, and all else is at 0 K. With the Fermi level less than 1.76 eV below the conduction-band bottom its energy is below zero, so it would form until it had pushed the Fermi level back.", "Only the nearest neighbours are listed, so longer bonds may be left out. HSE06 often makes so wide a gap too narrow, by a few tenths of an eV or, in the widest, by over 2 eV, so levels may lie further from one edge or both than is given, and one just inside the true gap may be missed. The edges' error also passes into the formation energies of charged states, and of those with a shallow or localised carrier.", "With two or more holes, this defect may have a lower structure than the search found, since two O atoms can then bond, and not every pair was tried. So the values that this is likeliest to change aren't given, and the others are for the structures that were found.", "At one or more charges, the potentials at the distant atoms, on which the correction for the supercell's size is aligned, disagree among themselves. So that correction is unusually uncertain there, and the values that it's likeliest to spoil aren't given.", "The remaining notes are on the crystal's structure and ground state.", "Learned potentials relaxed some other structures of this formula and put them higher, and DFT didn't calculate them, so one may still be lower."]}, "run_times": {"this_property": ["Our DFT code, r²SCAN single point, 7 runs: from 6 s (9 atoms, 81 k-points) to 92 s (72 atoms, 1 k-point, spin-polarised) on 4 vCPUs, summing to 5.8 min.", "Our DFT code, HSE06 single point with band energies (9 atoms, 4×4×4 k-mesh, bands at 2 k-points): 26 s on 16 vCPUs (AMD EPYC).", "Our DFT code, r²SCAN single point with band energies, 2 runs (9 atoms, 180 k-points): 10 s (bands at 4 k-points) and 16 s (bands at 18 k-points) on 4 vCPUs.", "Our DFT code, r²SCAN DFPT Γ-point phonons, permittivity and Born charges with their ground state (9 atoms, 81 k-points, further k-points of its own for the field's response): 18 s on 16 vCPUs (AMD EPYC).", "pydefect, finite-size charge corrections, 20 runs: 3 to 5 s each on 4 vCPUs (AMD EPYC), summing to 67 s.", "Its runs, timed or not, include those on the perfect crystal, and any on an element, but not those behind its hull of competing phases."]}}